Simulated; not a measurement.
{"formula": "YZrFe4", "space_group": "F-43m", "property": "optical response and colour of a metal", "method": {"name": "r²SCAN", "program": "dft", "known_error": "In our tests on 21 metals, its reflectance near 633 nm missed the measured one by 4 percentage points in the median, but by 19 to 28 in copper, TiN and AuAl₂, and in an earlier test by 38 in VN."}, "notes": ["The spectrum is that of independent particles, without local fields or spin–orbit coupling. The free electrons' damping isn't calculated, but taken as 0.1 eV. The transitions between bands are smeared by 0.1 eV, and their lifetimes, which would smooth peaks and dips, are left out.", "A reflectance is a flat surface's at normal incidence, and the colour is that of its mirror reflection in daylight. They and ε are means over polarisations. The film is free-standing and has that mean ε, and the sunlight is AM1.5G. The sphere is far smaller than the wavelength, and a value for a range is a mean over photon energy. The dip is the lowest clear local minimum from 390 to 750 nm, and its place is only rough.", "These are the figures of the magnetic order that is given, and can change much with that order. The plasma energy and colour can be far off if the moments are false.", "The lowest plasmon is taken as the first energy at which ε₁ rises through zero with an ε₂ under 2, or under 5 if that zero is sharp. The strongest peak of energy loss can lie far higher. Over 8 eV ε₁ often grazes zero, so the plasmon can be many eV wide, and another zero could have counted. Its energy hasn't been tested against measurement.", "The remaining notes are on the crystal's structure and ground state.", "r²SCAN puts the magnetic metals Cr, Fe and Co too low in energy beside many of their compounds, so one that has been made can seem unstable, most of all where that element is among its competing phases.", "r²SCAN can give a metal moments that are too large, or that the real one lacks, and can choose the wrong order."], "values": {"unscreened_plasma_energy_of_free_electrons_eV": 2.91, "lowest_plasmon_eV": 8.6, "interband_onset_eV": null, "reflectance_percent": {"450 nm": 53, "550 nm": 56, "633 nm": 62, "650 nm": 62}, "permittivity_at_633_nm": {"ε1": -4.8, "ε2": 27}, "dip_in_reflectance": {"wavelength_nm": 420, "reflectance_percent": 48}, "interband_ε2": {"0.5 eV": 38, "0.75 eV": 44, "1 eV": 48, "1.25 eV": 35, "1.5 eV": 31, "2 eV": 26, "3 eV": 16, "5 eV": 7.3}, "plasmonic_quality_−ε1/ε2_at_633_nm": 0.18, "colour_CIELAB": {"L*": 80, "a*": 3, "b*": 4, "C*": 6}, "sunlight_absorbed_by_an_opaque_piece_percent": 41, "daylight_through_a_10_nm_film_percent": 21, "absorption_of_a_small_sphere_in_water_um2_per_um3": {"400 to 700 nm": 14, "700 to 1350 nm": 3.7}, "mean_interband_ε2_from_800_to_2500_nm": 40}, "structure": {"cell": {"a": 7.231}, "sites": [["Y", "4a", 0, 0, 0], ["Zr", "4c", 0.25, 0.25, 0.25], ["Fe", "16e", 0.625, 0.625, 0.625]], "relaxed_in": "r²SCAN", "starting_structure": "a calculated one from the Materials Project"}, "ground_state": {"method": "r²SCAN", "program": "dft", "energy_above_hull_meV_per_atom": 34, "magnetic_order": "ferrimagnetic"}, "notes_on_the_results": {"notes": ["The mean ε₁ first rises through zero at 0.38 eV, but with an ε₂ of 52 that is too damped to count as a plasmon. The lowest zero that is sharp, or has little loss, is the plasmon at 8.60 eV.", "Up to 8 eV, the mean ε₂ of the transitions between bands has local peaks of 48 at 1.0 eV and 37 at 1.7 eV. It is already over 1 at 0.3 eV, the lowest energy that is looked at, so no onset is given. A clear window, in which it stays under 1 just above the plasmon, is looked for only where the plasmon lies under 5 eV.", "The absorption of a small sphere of it in water has no strong, clear peak between 0.5 and 5 eV, but rises to 73 μm² per μm³ by 5 eV. The sphere's plasmon needs ε₁ near −3.5 and a small ε₂."]}, "run_times": {"this_property": ["r²SCAN single point with independent-particle optics (6 atoms, 1,024 k-points, 108 bands, k·p interpolation between the k-points, spin-polarised): 92 s on 4 vCPUs (AMD EPYC)."]}}